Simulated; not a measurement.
{"formula": "SrY2Si3O10", "space_group": "P-1", "property": "point defect", "of": {"defect": "Li on Sr's site"}, "method": {"name": "DD-RSH-CAM supercell at one k-point, with the atoms held where r²SCAN left them after a search in PBEsol, and corrected for its size", "program": "VASP 6.6.1, with our DFT code for the band gap and the permittivities, and pydefect 0.10.1 for the correction", "known_error": "Four deep acceptors' levels were 0.4 to 1.2 eV deeper than measured."}, "notes": ["Charges from +1 to −1 were calculated, in a supercell of 64 atoms whose images lie 9.5 Å apart. There, at one mean-value k-point, away from Γ, VASP relaxed ten defect structures with PBEsol, and then, with r²SCAN, the best at each charge that the defect held. A relaxation stops, often at its first step in the second functional, once it is predicted to gain under 4 meV more in the first or 8 meV in the second, and that gain is counted. One that runs out of steps may have up to 50 meV left. The size correction (after Kumagai and Oba) uses a static permittivity of 8.7 to 11.2 by axis.", "Only the nearest neighbours are listed, so longer bonds may be left out.", "In our tests on nine oxides of Zn, Cd or main-group metals, DD-RSH-CAM's gap was always wider than the measured one, by 0.7 eV on average. So this gap may be too wide, and levels may lie nearer one edge or both than is given.", "The remaining notes are on the crystal's structure and ground state.", "The gap in r²SCAN is typically 20 to 30% too narrow, by our tests."], "caution": "Some of these results are doubtful; see the notes after them.", "structure": {"cell": {"a": 6.763, "b": 6.901, "c": 9.281, "alpha": 72.31, "beta": 86.39, "gamma": 88.05}, "sites": [["Sr", "2i", 0.0977, 0.4057, 0.3179], ["Y", "2i", 0.3406, 0.237, 0.6903], ["Y", "2i", 0.3609, 0.7458, 0.9927], ["Si", "2i", 0.1651, 0.8583, 0.3319], ["Si", "2i", 0.1726, 0.2272, 0.0412], ["Si", "2i", 0.3791, 0.755, 0.6273], ["O", "2i", 0.0303, 0.2781, 0.618], ["O", "2i", 0.0329, 0.7088, 0.0371], ["O", "2i", 0.1153, 0.0855, 0.2195], ["O", "2i", 0.2397, 0.8859, 0.4883], ["O", "2i", 0.2698, 0.5445, 0.7169], ["O", "2i", 0.3184, 0.3994, 0.0656], ["O", "2i", 0.3226, 0.1029, 0.9546], ["O", "2i", 0.3308, 0.7427, 0.2506], ["O", "2i", 0.3862, 0.8945, 0.7404], ["O", "2i", 0.4116, 0.2929, 0.4482]], "relaxed_in": "r²SCAN", "starting_structure": "a measured one from the Crystallography Open Database"}, "values": {"host_band_gap_eV": 8.85, "stable_charges": [0, -1], "further_charges_may_be_stable": true, "transition_levels": [{"charges": "0/-1", "above_valence_band_eV": 2.67, "below_conduction_band_eV": 6.18}]}, "ground_state": {"method": "r²SCAN", "program": "our DFT code", "energy_above_hull_meV_per_atom": 0, "magnetic_order": "none"}, "notes_on_the_results": {"notes": ["VASP then ran DD-RSH-CAM on three of the defect's structures and on the perfect cell, with the atoms held. Those are the states that were stable in r²SCAN or might become so, and the hybrid hasn't tested any other charge. The valence-band top is the perfect cell's highest level, moved by r²SCAN's step from its k-point to the true top, and the gap of 8.9 eV is DD-RSH-CAM's by our DFT code. DD-RSH-CAM's share of exact exchange falls from 100% at short range to 33% at long range, which is the inverse of the crystal's electronic permittivity, and is half way between at 0.3 Å.", "As the Fermi level rises through the gap, the defect's charge goes from 0 to −1. (0/−1) lies 2.67 eV above the valence-band top and 6.18 eV below the conduction-band bottom. No positive state was found to be stable in the gap (but no starting structure put a second hole into the first one's distortion).", "Counting from the valence-band top, the study from r²SCAN's energies, in HSE06's gap of 6.8 eV, has (0/−1) at 1.81 eV. That puts (0/−1) 5.01 eV below HSE06's conduction-band bottom. That study's energy at a charge of 0 isn't plain r²SCAN's, whose self-interaction tends to spread a carrier. The trapped hole's energy is taken from its orbital, as calculated in the same structure without that carrier.", "At a charge of −1, it has 4 O at 1.92 to 2.80 Å, where Sr had 8 O at 2.49 to 2.85 Å (of which 4 O are now 2.97 to 3.47 Å away), and lies 1.0 Å off the site. At a charge of 0, with one unpaired electron and 83% of the atoms' spin on one O, it has 4 O at 1.90 to 2.83 Å, where Sr had 8 O at 2.49 to 2.85 Å (of which 4 O are now 2.96 to 3.45 Å away), and lies 1.0 Å off the site.", "At a charge of 0, DD-RSH-CAM leaves a force of 1.5 eV/Å, net of any in the perfect cell, on an atom, so that state might gain up to some tenths of an eV by relaxing. With self-interaction taken out, the study in r²SCAN traps a hole 1.81 eV from the valence-band top, at a charge of 0. Methods can differ by half an eV or more on such a carrier, even on one structure."]}, "run_times": {"this_property": ["Our DFT code, r²SCAN DFPT permittivity and Born charges with their ground state (32 atoms, 24 k-points, further k-points of its own for the field's response): 33 s on 16 vCPUs (AMD EPYC).", "Our DFT code, RPA@r²SCAN dielectric matrix at one q-point with its ground state (32 atoms, 2 k-points, 1,718 empty bands, 150 eV screening cutoff): 70 s on 16 vCPUs (AMD EPYC).", "Our DFT code, DD-RSH-CAM single point (32 atoms, 18 k-points): 2.8 min on 16 vCPUs (AMD EPYC).", "Our DFT code, DD-RSH-CAM's screened stand-in single point with band energies (32 atoms, 18 k-points, bands at 1 k-point): 3.4 min on 16 vCPUs (AMD EPYC).", "Our DFT code, r²SCAN single point (32 atoms, 24 k-points): 6 s on 16 vCPUs (AMD EPYC).", "Our DFT code, HSE06 single point with band energies (32 atoms, 18 k-points, bands at 1 k-point): 2.8 min on 16 vCPUs (AMD EPYC).", "Our DFT code, r²SCAN single point with band energies (32 atoms, 54 k-points, bands at 4 k-points): 13 s on 16 vCPUs (Intel Xeon).", "Our DFT code, r²SCAN DFPT Γ-point phonons, permittivity and Born charges with their ground state (32 atoms, 24 k-points, further k-points of its own for the field's response): 86 s on 16 vCPUs (AMD EPYC).", "pydefect, finite-size charge corrections, 26 runs: 1 to 3 s each on 4 vCPUs, summing to 63 s.", "Its runs, timed or not, include those on the perfect crystal, and the semilocal search for the defect's structures."]}}